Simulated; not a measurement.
{"formula": "Sr3Rh2Pd2Sb4", "space_group": "P-3m1", "property": "orbital make-up of the electronic states", "method": {"name": "r²SCAN+rVV10, with Löwdin's projections of the states", "program": "our DFT code", "known_error": "In our tests on 61 crystals, our DFT code and VASP agreed within 0.05 eV on a centre and 1 point on a share nine times in ten, but another choice of orbitals often changes a share by 10 to 60% of itself, and typically moves a centre by 0.1 eV, or by 0.3 for an early metal's d and 0.7 for a metal's p."}, "notes": ["Our DFT code projects the states on free atoms' orbitals, made orthogonal by Löwdin's method, and our own script averages over energy, so counts and shares are approximate.", "A shell's centre is the mean energy of the middle 80% of its filled states, over all its element's atoms, and its marks are the means around their 10% and 90% points. Its count includes its share of the bonds, so a formally empty shell has one too.", "Energies are from the Fermi level, and states are counted down to −12 eV, or −17 for Sb 5s and Sb 5p. A shell may have gaps between its marks, so its centre is a mean and needn't be a level. Weight in a distant band can pull a mark far out, and the centre too.", "Densities of states are of both spins, and are converged to about 5%, except beside narrow peaks and in dips. Those at the Fermi level are averaged over about 0.1 eV, so beside a steep edge they take in its tail.", "The rest of the states lies in shells that aren't named, such as most elements' outer s, or in no orbital, as between the atoms. Most metals' empty p shells aren't projected on, so their neighbours' counts and shares take in part of that weight.", "The empty d shell of Sr is projected on for the shares, and not for the counts.", "The d shell of Sr is wide enough to take in part of the neighbours' states, so its weight at the Fermi level can be too high.", "These states are calculated without spin–orbit coupling, which would split Sb 5p."], "values": {"filled_shells": {"Rh 4d": {"electrons_per_atom": 8.6, "centre_eV": -2.29, "lower_mark_eV": -4.0, "upper_mark_eV": -0.8}, "Pd 4d": {"electrons_per_atom": 9.5, "centre_eV": -2.78, "lower_mark_eV": -4.1, "upper_mark_eV": -1.4}, "Sb 5s": {"electrons_per_atom": 1.6, "centre_eV": -9.54, "lower_mark_eV": -10.1, "upper_mark_eV": -5.8}, "Sb 5p": {"electrons_per_atom": 3.9, "centre_eV": -2.73, "lower_mark_eV": -4.4, "upper_mark_eV": -0.4}}, "states_at_the_fermi_level_per_eV_per_atom": 0.5, "mean_states_per_eV_per_atom_in_ranges_from_the_fermi_level": {"−1.5 to 0 eV": 0.84, "−0.3 to 0 eV": 0.86, "0 to 0.3 eV": 0.36, "0 to 1.5 eV": 0.36}, "shares_at_the_fermi_level_percent": {"Sb 5p": 40, "Rh 4d": 24, "Sr 4d": 14, "Pd 4d": 14, "Sb 5s": 2, "the rest": 6}, "states_at_the_fermi_level_per_eV_per_atom_of_its_element": {"Sr 4d": 0.26, "Rh 4d": 0.67, "Pd 4d": 0.38, "Sb 5s": 0.029, "Sb 5p": 0.54}}, "structure": {"cell": {"a": 4.451, "c": 16.618}, "sites": [["Sr", "1a", 0, 0, 0], ["Sr", "2c", 0, 0, 0.2744], ["Rh", "2d", "1/3", "2/3", 0.4398], ["Pd", "2d", "1/3", "2/3", 0.8588], ["Sb", "2d", "1/3", "2/3", 0.1381], ["Sb", "2d", "1/3", "2/3", 0.5926]], "relaxed_in": "r²SCAN+rVV10", "starting_structure": "a calculated one from the Alexandria database"}, "ground_state": {"method": "r²SCAN+rVV10", "program": "our DFT code", "energy_above_hull_meV_per_atom": 82, "magnetic_order": "none"}, "notes_on_the_results": {"notes": ["Within 1.5 eV of the Fermi level the density of states, per eV and atom and averaged over about 0.1 eV, is highest (1.36) at −1.40 eV. It stays above half of that from −1.63 to −1.12 eV, which reaches beyond those 1.5 eV. Within 1.5 eV of the Fermi level it is lowest (0.26) at +0.35 eV."]}, "run_times": {"this_property": ["Our DFT code, r²SCAN+rVV10 single point with density of states, 2 runs (11 atoms, 243 k-points, 1,156-point k-mesh for the density of states): 65 to 68 s each on 16 vCPUs (Intel Xeon).", "Of these, the runs added for the analysis of the shells (methods run: r²SCAN+rVV10) used 18 vCPU-minutes.", "Of these, the runs added for the analysis of the Fermi level (methods run: r²SCAN+rVV10) used 17 vCPU-minutes.", "A calculation may also rest on runs that weren't added for it."]}}